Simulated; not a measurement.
{"formula": "Ca2RuZn6", "space_group": "P-3m1", "property": "plasma frequency and Fermi velocity", "method": {"name": "r²SCAN", "program": "The DFT code and BoltzTraP2 26.3.1", "known_error": "In our tests on 28 metals, its plasma frequencies missed the measured ones by 13% in the median and were mostly too high, most of all in the magnets Fe and FeSn, at 1.7 and 2.6 times the measured."}, "notes": ["BoltzTraP2 interpolated the bands from 1112 irreducible k-points. The sums over the Fermi surface are at 300 K, without spin–orbit coupling. The plasma frequency is Drude's, unscreened. All electrons are taken to have one mean free path λ, which isn't calculated. Correlations that make electrons heavier are left out."], "structure": {"cell": {"a": 5.655, "c": 5.823}, "sites": [["Ca", "2d", "1/3", "2/3", 0.1389], ["Ru", "1a", 0, 0, 0], ["Zn", "6i", 0.1733, 0.8267, 0.671]], "relaxed_in": "r²SCAN", "starting_structure": "a calculated one from the Alexandria database"}, "values": {"plasma_frequency_eV": 3.67, "rms_fermi_velocity_1e5_m_per_s": 4.88, "resistivity_times_mean_free_path_1e-16_ohm_m2": 19.0, "lowest_plasma_frequency_eV": 3.64, "highest_plasma_frequency_eV": 3.72, "resistivity_times_mean_free_path_along_best_axis_1e-16_ohm_m2": 18.1, "resistivity_times_mean_free_path_along_worst_axis_1e-16_ohm_m2": 19.5}, "ground_state": {"method": "r²SCAN", "program": "dft", "energy_above_hull_meV_per_atom": 43, "magnetic_order": "none"}, "notes_on_the_results": {"notes": ["The plasma frequency is 3.64 eV in the ab plane and 3.72 along c, with a root mean square of 3.67. On their own k-mesh, these sums have 0.39 states per eV and atom at the Fermi level.", "The resistivity times λ is 19.5 × 10⁻¹⁶ Ω m² in the ab plane and 18.1 along c, with a harmonic mean of 19.0."]}, "run_times": {"this_property": ["r²SCAN single point with band energies (9 atoms, 336 k-points, bands at 62 k-points): 24 s on 4 vCPUs (Intel Xeon).", "r²SCAN single point with band energies, 6 runs (9 atoms, 336 k-points): from 8 s (bands at 165 k-points) to 25 s (bands at 1,112 k-points) on 16 vCPUs (AMD EPYC), summing to 89 s.", "BoltzTraP2, band interpolation and Boltzmann transport, 4 runs (9 atoms, 7 bands): from 4 s (165 irreducible k-points) to 10 s (1,112 irreducible k-points) on 4 vCPUs (AMD EPYC), summing to 24 s.", "Together these used 27 vCPU-minutes."]}}